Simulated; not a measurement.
{"formula": "SrGa2(P2O7)2", "space_group": "P-1", "property": "shifts of the vibrations at Γ with pressure", "method": {"name": "harmonic modes at Γ, from force constants by perturbation theory in r²SCAN, in cells with 2% less and more volume, with the shape and atoms relaxed", "program": "The DFT code, with our own scripts for the modes and their slopes", "known_error": "In our tests on 14 insulators without moments, half of 62 measured slopes, all under 10 cm⁻¹ per GPa, were met within 0.4, and nine in ten within 1.1."}, "notes": ["A Grüneisen parameter is −d ln ν/d ln V, and a slope is that times the frequency over the bulk modulus, both at zero pressure and 0 K.", "In our tests, two codes' Grüneisen parameters differed by up to 0.15 for lines above 170 cm⁻¹, and mostly by up to 0.4 for those from 90 to 150, and none under 90 was compared. For a line near 90 cm⁻¹ that pressure softens fast, they were −5.9 and −4.4.", "Polar modes are taken at their transverse frequencies.", "The cell's angles change too, so the axes' changes needn't add up to the volume's.", "The remaining notes are on the crystal's structure and ground state.", "The gap in r²SCAN is typically 20 to 30% too narrow, by our tests."], "values": {"highest_mode_slope_cm-1_per_GPa": 2.1, "highest_mode_gruneisen_parameter": 0.14, "least_gruneisen_parameter_of_modes_from_50_cm-1": 0.1, "modes": [{"frequency_cm-1": 54, "symmetry": "Au", "allowed_in": "infrared", "gruneisen_parameter": 9.1, "slope_cm-1_per_GPa": 6.0, "kinetic_energy_and_motion": "Sr 83%"}, {"frequency_cm-1": 92, "symmetry": "Au", "allowed_in": "infrared", "gruneisen_parameter": 2.8, "slope_cm-1_per_GPa": 3.2, "kinetic_energy_and_motion": "Sr 70%, O 16%"}, {"frequency_cm-1": 103, "symmetry": "Ag", "allowed_in": "Raman", "gruneisen_parameter": 0.6, "slope_cm-1_per_GPa": 0.8, "kinetic_energy_and_motion": "O 75%, P 25%"}, {"frequency_cm-1": 123, "symmetry": "Au", "allowed_in": "infrared", "gruneisen_parameter": 1.8, "slope_cm-1_per_GPa": 2.6, "kinetic_energy_and_motion": "Sr 39%, O 29%, Ga 26%"}, {"frequency_cm-1": 138, "symmetry": "Ag", "allowed_in": "Raman", "gruneisen_parameter": 0.1, "slope_cm-1_per_GPa": 0.2, "kinetic_energy_and_motion": "O 89%"}, {"frequency_cm-1": 139, "symmetry": "Au", "allowed_in": "infrared", "gruneisen_parameter": 0.5, "slope_cm-1_per_GPa": 0.8, "kinetic_energy_and_motion": "O 55%, Ga 25%"}, {"frequency_cm-1": 155, "symmetry": "Ag", "allowed_in": "Raman", "gruneisen_parameter": 2.1, "slope_cm-1_per_GPa": 3.9, "kinetic_energy_and_motion": "O 84%, P 16%"}, {"frequency_cm-1": 177, "symmetry": "Au", "allowed_in": "infrared", "gruneisen_parameter": 1.49, "slope_cm-1_per_GPa": 3.2, "kinetic_energy_and_motion": "Ga 61%, O 20%"}, {"frequency_cm-1": 191, "symmetry": "Ag", "allowed_in": "Raman", "gruneisen_parameter": 1.53, "slope_cm-1_per_GPa": 3.6, "kinetic_energy_and_motion": "O 76%, P 24%; shifts P₂O₇ groups"}, {"frequency_cm-1": 195, "symmetry": "Au", "allowed_in": "infrared", "gruneisen_parameter": 1.17, "slope_cm-1_per_GPa": 2.8, "kinetic_energy_and_motion": "Ga 51%, O 38%"}, {"frequency_cm-1": 206, "symmetry": "Au", "allowed_in": "infrared", "gruneisen_parameter": 0.95, "slope_cm-1_per_GPa": 2.4, "kinetic_energy_and_motion": "O 66%, Ga 21%"}, {"frequency_cm-1": 211, "symmetry": "Ag", "allowed_in": "Raman", "gruneisen_parameter": 1.23, "slope_cm-1_per_GPa": 3.2, "kinetic_energy_and_motion": "O 82%, P 18%"}, {"frequency_cm-1": 219, "symmetry": "Au", "allowed_in": "infrared", "gruneisen_parameter": 0.51, "slope_cm-1_per_GPa": 1.4, "kinetic_energy_and_motion": "O 61%, Ga 30%"}, {"frequency_cm-1": 231, "symmetry": "Au", "allowed_in": "infrared", "gruneisen_parameter": 0.93, "slope_cm-1_per_GPa": 2.6, "kinetic_energy_and_motion": "Ga 55%, O 39%"}, {"frequency_cm-1": 235, "symmetry": "Au", "allowed_in": "infrared", "gruneisen_parameter": 0.67, "slope_cm-1_per_GPa": 1.9, "kinetic_energy_and_motion": "O 48%, Ga 38%"}, {"frequency_cm-1": 238, "symmetry": "Ag", "allowed_in": "Raman", "gruneisen_parameter": 2.44, "slope_cm-1_per_GPa": 7.0, "kinetic_energy_and_motion": "O 79%, P 21%"}, {"frequency_cm-1": 243, "symmetry": "Au", "allowed_in": "infrared", "gruneisen_parameter": 0.76, "slope_cm-1_per_GPa": 2.2, "kinetic_energy_and_motion": "O 51%, Ga 40%"}, {"frequency_cm-1": 256, "symmetry": "Ag", "allowed_in": "Raman", "gruneisen_parameter": 1.75, "slope_cm-1_per_GPa": 5.4, "kinetic_energy_and_motion": "O 79%, P 21%"}, {"frequency_cm-1": 264, "symmetry": "Au", "allowed_in": "infrared", "gruneisen_parameter": 1.02, "slope_cm-1_per_GPa": 3.3, "kinetic_energy_and_motion": "O 71%, Ga 15%"}, {"frequency_cm-1": 271, "symmetry": "Ag", "allowed_in": "Raman", "gruneisen_parameter": 1.29, "slope_cm-1_per_GPa": 4.2, "kinetic_energy_and_motion": "O 87%; bends P₂O₇ groups"}, {"frequency_cm-1": 298, "symmetry": "Au", "allowed_in": "infrared", "gruneisen_parameter": 0.88, "slope_cm-1_per_GPa": 3.2, "kinetic_energy_and_motion": "O 59%, Ga 34%"}, {"frequency_cm-1": 312, "symmetry": "Au", "allowed_in": "infrared", "gruneisen_parameter": 0.97, "slope_cm-1_per_GPa": 3.7, "kinetic_energy_and_motion": "O 74%, Ga 16%; bends P₂O₇ groups"}, {"frequency_cm-1": 318, "symmetry": "Au", "allowed_in": "infrared", "gruneisen_parameter": 1.33, "slope_cm-1_per_GPa": 5.2, "kinetic_energy_and_motion": "O 61%, Ga 28%"}, {"frequency_cm-1": 334, "symmetry": "Ag", "allowed_in": "Raman", "gruneisen_parameter": 1.27, "slope_cm-1_per_GPa": 5.2, "kinetic_energy_and_motion": "O 93%; bends P₂O₇ groups"}, {"frequency_cm-1": 360, "symmetry": "Ag", "allowed_in": "Raman", "gruneisen_parameter": 0.42, "slope_cm-1_per_GPa": 1.8, "kinetic_energy_and_motion": "O 83%, P 17%; bends P₂O₇ groups"}, {"frequency_cm-1": 370, "symmetry": "Au", "allowed_in": "infrared", "gruneisen_parameter": 0.58, "slope_cm-1_per_GPa": 2.6, "kinetic_energy_and_motion": "O 76%; bends P₂O₇ groups"}, {"frequency_cm-1": 399, "symmetry": "Au", "allowed_in": "infrared", "gruneisen_parameter": 0.65, "slope_cm-1_per_GPa": 3.1, "kinetic_energy_and_motion": "O 75%, Ga 18%; bends P₂O₇ groups"}, {"frequency_cm-1": 401, "symmetry": "Ag", "allowed_in": "Raman", "gruneisen_parameter": 0.6, "slope_cm-1_per_GPa": 2.9, "kinetic_energy_and_motion": "O 84%, P 16%; bends P₂O₇ groups"}, {"frequency_cm-1": 421, "symmetry": "Ag", "allowed_in": "Raman", "gruneisen_parameter": 0.91, "slope_cm-1_per_GPa": 4.7, "kinetic_energy_and_motion": "O 94%; bends P₂O₇ groups"}, {"frequency_cm-1": 429, "symmetry": "Au", "allowed_in": "infrared", "gruneisen_parameter": 0.45, "slope_cm-1_per_GPa": 2.3, "kinetic_energy_and_motion": "O 87%; bends P₂O₇ groups"}, {"frequency_cm-1": 455, "symmetry": "Au", "allowed_in": "infrared", "gruneisen_parameter": 1.1, "slope_cm-1_per_GPa": 6.1, "kinetic_energy_and_motion": "O 90%; bends P₂O₇ groups"}, {"frequency_cm-1": 466, "symmetry": "Ag", "allowed_in": "Raman", "gruneisen_parameter": 0.81, "slope_cm-1_per_GPa": 4.6, "kinetic_energy_and_motion": "O 94%; bends P₂O₇ groups"}, {"frequency_cm-1": 496, "symmetry": "Ag", "allowed_in": "Raman", "gruneisen_parameter": 0.35, "slope_cm-1_per_GPa": 2.1, "kinetic_energy_and_motion": "O 74%, P 26%; bends P₂O₇ groups"}, {"frequency_cm-1": 499, "symmetry": "Au", "allowed_in": "infrared", "gruneisen_parameter": 0.42, "slope_cm-1_per_GPa": 2.5, "kinetic_energy_and_motion": "O 70%, P 28%; bends P₂O₇ groups"}, {"frequency_cm-1": 521, "symmetry": "Ag", "allowed_in": "Raman", "gruneisen_parameter": 0.22, "slope_cm-1_per_GPa": 1.4, "kinetic_energy_and_motion": "O 75%, P 25%; bends P₂O₇ groups"}, {"frequency_cm-1": 531, "symmetry": "Au", "allowed_in": "infrared", "gruneisen_parameter": 0.26, "slope_cm-1_per_GPa": 1.7, "kinetic_energy_and_motion": "O 64%, P 30%; bends P₂O₇ groups"}, {"frequency_cm-1": 538, "symmetry": "Ag", "allowed_in": "Raman", "gruneisen_parameter": 0.25, "slope_cm-1_per_GPa": 1.6, "kinetic_energy_and_motion": "O 74%, P 26%; bends P₂O₇ groups"}, {"frequency_cm-1": 544, "symmetry": "Au", "allowed_in": "infrared", "gruneisen_parameter": 0.28, "slope_cm-1_per_GPa": 1.9, "kinetic_energy_and_motion": "O 67%, P 28%; bends P₂O₇ groups"}, {"frequency_cm-1": 566, "symmetry": "Ag", "allowed_in": "Raman", "gruneisen_parameter": 0.39, "slope_cm-1_per_GPa": 2.7, "kinetic_energy_and_motion": "O 84%, P 16%; bends P₂O₇ groups"}, {"frequency_cm-1": 570, "symmetry": "Au", "allowed_in": "infrared", "gruneisen_parameter": 0.4, "slope_cm-1_per_GPa": 2.8, "kinetic_energy_and_motion": "O 80%; bends P₂O₇ groups"}, {"frequency_cm-1": 581, "symmetry": "Ag", "allowed_in": "Raman", "gruneisen_parameter": 0.38, "slope_cm-1_per_GPa": 2.7, "kinetic_energy_and_motion": "O 74%, P 26%; bends P₂O₇ groups"}, {"frequency_cm-1": 604, "symmetry": "Au", "allowed_in": "infrared", "gruneisen_parameter": 0.45, "slope_cm-1_per_GPa": 3.3, "kinetic_energy_and_motion": "O 67%, P 27%; bends P₂O₇ groups"}, {"frequency_cm-1": 629, "symmetry": "Ag", "allowed_in": "Raman", "gruneisen_parameter": 0.32, "slope_cm-1_per_GPa": 2.4, "kinetic_energy_and_motion": "O 77%, P 23%; bends P₂O₇ groups"}, {"frequency_cm-1": 630, "symmetry": "Au", "allowed_in": "infrared", "gruneisen_parameter": 0.39, "slope_cm-1_per_GPa": 3.0, "kinetic_energy_and_motion": "O 72%, P 24%; bends P₂O₇ groups"}, {"frequency_cm-1": 746, "symmetry": "Au", "allowed_in": "infrared", "gruneisen_parameter": 0.24, "slope_cm-1_per_GPa": 2.2, "kinetic_energy_and_motion": "P 56%, O 43%; stretches P–O symmetrically"}, {"frequency_cm-1": 773, "symmetry": "Ag", "allowed_in": "Raman", "gruneisen_parameter": 0.36, "slope_cm-1_per_GPa": 3.4, "kinetic_energy_and_motion": "O 51%, P 49%; stretches P–O symmetrically"}, {"frequency_cm-1": 933, "symmetry": "Ag", "allowed_in": "Raman", "gruneisen_parameter": 0.49, "slope_cm-1_per_GPa": 5.6, "kinetic_energy_and_motion": "O 78%, P 22%; stretches P–O"}, {"frequency_cm-1": 952, "symmetry": "Au", "allowed_in": "infrared", "gruneisen_parameter": 0.48, "slope_cm-1_per_GPa": 5.5, "kinetic_energy_and_motion": "O 80%, P 20%; stretches P–O"}, {"frequency_cm-1": 1007, "symmetry": "Ag", "allowed_in": "Raman", "gruneisen_parameter": 0.37, "slope_cm-1_per_GPa": 4.5, "kinetic_energy_and_motion": "O 79%, P 21%; stretches P–O antisymmetrically"}, {"frequency_cm-1": 1008, "symmetry": "Au", "allowed_in": "infrared", "gruneisen_parameter": 0.39, "slope_cm-1_per_GPa": 4.8, "kinetic_energy_and_motion": "O 69%, P 31%; stretches P–O antisymmetrically"}, {"frequency_cm-1": 1034, "symmetry": "Ag", "allowed_in": "Raman", "gruneisen_parameter": 0.37, "slope_cm-1_per_GPa": 4.6, "kinetic_energy_and_motion": "O 68%, P 32%; stretches P–O antisymmetrically"}, {"frequency_cm-1": 1036, "symmetry": "Au", "allowed_in": "infrared", "gruneisen_parameter": 0.36, "slope_cm-1_per_GPa": 4.6, "kinetic_energy_and_motion": "O 87%; stretches P–O"}, {"frequency_cm-1": 1046, "symmetry": "Au", "allowed_in": "infrared", "gruneisen_parameter": 0.36, "slope_cm-1_per_GPa": 4.6, "kinetic_energy_and_motion": "O 65%, P 35%; stretches P–O antisymmetrically"}, {"frequency_cm-1": 1055, "symmetry": "Ag", "allowed_in": "Raman", "gruneisen_parameter": 0.47, "slope_cm-1_per_GPa": 6.0, "kinetic_energy_and_motion": "O 64%, P 36%; stretches P–O antisymmetrically"}, {"frequency_cm-1": 1111, "symmetry": "Ag", "allowed_in": "Raman", "gruneisen_parameter": 0.24, "slope_cm-1_per_GPa": 3.2, "kinetic_energy_and_motion": "O 78%, P 22%; stretches P–O"}, {"frequency_cm-1": 1115, "symmetry": "Au", "allowed_in": "infrared", "gruneisen_parameter": 0.21, "slope_cm-1_per_GPa": 2.8, "kinetic_energy_and_motion": "O 71%, P 28%; stretches P–O"}, {"frequency_cm-1": 1148, "symmetry": "Ag", "allowed_in": "Raman", "gruneisen_parameter": 0.23, "slope_cm-1_per_GPa": 3.3, "kinetic_energy_and_motion": "O 63%, P 37%; stretches P–O antisymmetrically"}, {"frequency_cm-1": 1167, "symmetry": "Au", "allowed_in": "infrared", "gruneisen_parameter": 0.18, "slope_cm-1_per_GPa": 2.6, "kinetic_energy_and_motion": "O 61%, P 39%; stretches P–O antisymmetrically"}, {"frequency_cm-1": 1190, "symmetry": "Au", "allowed_in": "infrared", "gruneisen_parameter": 0.25, "slope_cm-1_per_GPa": 3.6, "kinetic_energy_and_motion": "O 64%, P 36%; stretches P–O antisymmetrically"}, {"frequency_cm-1": 1242, "symmetry": "Ag", "allowed_in": "Raman", "gruneisen_parameter": 0.14, "slope_cm-1_per_GPa": 2.1, "kinetic_energy_and_motion": "O 62%, P 38%; stretches P–O antisymmetrically"}], "bulk_modulus_GPa": 82, "percent_change_of_axes_for_1_percent_of_volume": {"a": 0.32, "b": 0.1, "c": 0.47}}, "structure": {"cell": {"a": 4.741, "b": 7.08, "c": 7.732, "alpha": 90.03, "beta": 87.32, "gamma": 73.15}, "sites": [["Sr", "1a", 0, 0, 0], ["Ga", "1b", 0, 0, 0.5], ["Ga", "1e", 0.5, 0.5, 0], ["P", "2i", 0.0362, 0.3766, 0.2434], ["P", "2i", 0.384, 0.2342, 0.6961], ["O", "2i", 0.0961, 0.1836, 0.3372], ["O", "2i", 0.117, 0.6453, 0.9235], ["O", "2i", 0.1777, 0.103, 0.7008], ["O", "2i", 0.1912, 0.4525, 0.6455], ["O", "2i", 0.317, 0.4319, 0.2072], ["O", "2i", 0.3748, 0.8154, 0.4429], ["O", "2i", 0.4896, 0.2433, 0.8809]], "relaxed_in": "r²SCAN", "starting_structure": "a guess, made by putting other elements into another crystal's structure, and relaxing or resizing it with learned potentials"}, "ground_state": {"method": "r²SCAN", "program": "dft", "energy_above_hull_meV_per_atom": 0, "magnetic_order": "none"}, "notes_on_the_results": {"notes": ["A separate calculation of its harmonic spectrum, by frozen waves, found no imaginary mode at its own wavevectors."]}, "run_times": {"this_property": ["r²SCAN relaxation in a fixed cell, 9 runs (21 atoms, 162 k-points): from 18 s (2 steps) to 36 s (6 steps) on 16 vCPUs, summing to 4.4 min.", "r²SCAN DFPT Γ-point phonons with their ground state, 3 runs (21 atoms, 40 k-points): 21 to 48 s each on 16 vCPUs, summing to 1.9 min.", "Together these used 1.7 vCPU-hours."]}}